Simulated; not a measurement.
{"formula": "Sc5Mg4Ag", "space_group": "P4/mmm", "property": "plasma frequency and Fermi velocity", "method": {"name": "r²SCAN", "program": "The DFT code and BoltzTraP2 26.3.1", "known_error": "In our tests on 28 metals, its plasma frequencies missed the measured ones by 13% in the median and were mostly too high, most of all in the magnets Fe and FeSn, at 1.7 and 2.6 times the measured."}, "notes": ["BoltzTraP2 interpolated the bands from 588 irreducible k-points. The sums over the Fermi surface are at 300 K, without spin–orbit coupling. The plasma frequency is Drude's, unscreened. All electrons are taken to have one mean free path λ, which isn't calculated. Correlations that make electrons heavier are left out.", "These are the figures of the magnetic order that is given, and can change much with that order."], "caution": "The crystal's structure or ground state is in some doubt; see the notes after the results.", "values": {"plasma_frequency_eV": 3.59, "rms_fermi_velocity_1e5_m_per_s": 3.66, "resistivity_times_mean_free_path_1e-16_ohm_m2": 15.2, "lowest_plasma_frequency_eV": 3.34, "highest_plasma_frequency_eV": 3.7, "resistivity_times_mean_free_path_along_best_axis_1e-16_ohm_m2": 14.4, "resistivity_times_mean_free_path_along_worst_axis_1e-16_ohm_m2": 17.4, "spin_polarisation_of_current_percent": -6}, "structure": {"cell": {"a": 3.534, "c": 18.042}, "sites": [["Sc", "1a", 0, 0, 0], ["Sc", "2g", 0, 0, 0.2055], ["Sc", "2g", 0, 0, 0.4099], ["Mg", "2h", 0.5, 0.5, 0.1028], ["Mg", "2h", 0.5, 0.5, 0.306], ["Ag", "1d", 0.5, 0.5, 0.5]], "relaxed_in": "r²SCAN", "starting_structure": "a calculated one from the Alexandria database"}, "ground_state": {"method": "r²SCAN", "program": "dft", "energy_above_hull_meV_per_atom": 5, "magnetic_order": "ferrimagnetic", "kind_of_order_is_decided_in_this_method": false}, "notes_on_the_results": {"notes": ["The plasma frequency is 3.70 eV in the ab plane and 3.34 along c, with a root mean square of 3.59.", "The resistivity times λ is 14.4 × 10⁻¹⁶ Ω m² in the ab plane and 17.4 along c, with a harmonic mean of 15.2.", "The mean plasma frequency is 2.46 eV for the majority spin and 2.61 eV for the minority spin, which add in squares. In these sums the two spins have 0.41 and 0.42 states per eV and atom, with root-mean-square velocities of 3.56 and 3.75 × 10⁵ m/s. With one relaxation time, the current's spin polarisation is 6%, in favour of the minority spin.", "The remaining notes are on the crystal's structure and ground state.", "The magnetic order is undecided, since the lowest states are too close to rank with confidence. DFT often gives a metal weak moments that the real one lacks, so this one's may not be real."]}, "run_times": {"this_property": ["r²SCAN single point with band energies, 7 runs (10 atoms, 400 k-points, spin-polarised): from 20 s (bands at 56 k-points) to 42 s (bands at 320 k-points) on 16 vCPUs (AMD EPYC), summing to 4.0 min.", "BoltzTraP2, band interpolation and Boltzmann transport, 4 runs (10 atoms): from 6 s (20 bands, 56 irreducible k-points) to 12 s (22 bands, 264 irreducible k-points) on 4 vCPUs (Intel Xeon), summing to 36 s.", "Together these used 66 vCPU-minutes."]}}